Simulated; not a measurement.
{"formula": "BaGeMoO5", "space_group": "C2/c", "property": "effective masses", "method": {"name": "r²SCAN+U without spin–orbit coupling or phonons, as the bare bands' conductivity masses, averaged over each edge's carriers at 300 K", "program": "Our DFT code and BoltzTraP2 26.3.1", "known_error": "We have no test on magnets, whose masses depend strongly on the functional and the U."}, "notes": ["A carrier's mass is the harmonic mean over directions.", "The distance to the next band is the least at one k-point, among the states within 0.1 eV of the edge.", "The moments are held in their order, which a real crystal may have lost at 300 K. Another order, even of nearly the same energy, can halve or double a heavy mass.", "Values are capped at 50 mₑ. A heavier mass is only rough, and the interpolation's noise can make it far too light.", "These masses can depend strongly on the U, and with the same U two codes differed by a quarter in one of our tests. Real carriers in such a crystal may hop as small polarons, which are left out.", "The remaining notes are on the crystal's structure and ground state.", "In r²SCAN+U, our DFT code puts Mo₂O₃, of which our lists have no measured sample, 0.2 eV per Mo below a mixture of Mo and MoO₂, with the metal at its fitted energy. VASP, whose U acts on other orbitals, puts it 0.1 eV above. So the energy of a reaction in which trivalent Mo changes its valence is unsure by a few tenths of an eV per Mo, which can bear on the energy above the hull.", "The gap in r²SCAN+U may be too narrow, but a U on Mo or W can also open a gap in a crystal that is really a metal.", "r²SCAN+U can choose the wrong magnetic order, or give one to a crystal that really has none."], "values": {"electron_mass_mₑ": 0.79, "electron_masses_by_direction_mₑ": {"along c": 0.27, "normal to the bc plane": 30, "along b": "over 50"}, "electron_density_of_states_mass_mₑ": 6.4, "effective_density_of_conduction_states_at_300_K_per_cm3": 4e+20, "distance_to_the_next_conduction_band_of_its_spin_eV": 0.0, "hole_mass_mₑ": 0.57, "hole_masses_by_direction_mₑ": {"along c": 0.19, "normal to the bc plane": "over 50", "along b": "over 50"}, "hole_density_of_states_mass_mₑ": 5.1, "effective_density_of_valence_states_at_300_K_per_cm3": 2.9e+20, "distance_to_the_next_valence_band_of_its_spin_eV": 0.0}, "structure": {"cell": {"a": 7.055, "b": 9.512, "c": 7.465, "beta": 114.05}, "sites": [["Ba", "4e", 0, 0.3343, 0.25], ["Ge", "4e", 0, 0.6913, 0.25], ["Mo", "4a", 0, 0, 0], ["O", "4e", 0, 0.0495, 0.25], ["O", "8f", 0.0929, 0.2066, 0.6061], ["O", "8f", 0.1937, 0.4231, 0.9084]], "relaxed_in": "r²SCAN+U (U = 2.7 eV on Mo)", "starting_structure": "a calculated one from the Alexandria database"}, "ground_state": {"method": "r²SCAN+U", "program": "our DFT code", "energy_above_hull_meV_per_atom": 14, "magnetic_order": "antiferromagnetic"}, "notes_on_the_results": {"notes": ["Electrons: 0.27 mₑ along c, 30.5 normal to the bc plane and 53 along b, with a harmonic mean of 0.79. Their density-of-states mass, with all bands and valleys, is 6.36 mₑ. At the edge's own wavevector, the next band of its spin lies 0.07 eV higher. Among the states within 0.1 eV of the edge, that vertical distance falls to zero.", "Holes: 0.19 mₑ along c, 50.0 normal to the bc plane and 52 along b, with a harmonic mean of 0.57. Their density-of-states mass, with all bands and valleys, is 5.14 mₑ. At the edge's own wavevector, the next band of its spin lies 0.02 eV lower. Among the states within 0.1 eV of the edge, that vertical distance falls to zero.", "The magnetic cell is twice as large as the crystal's primitive cell. That folds the bands, so the next band can be the same one, brought from another wavevector."]}, "run_times": {"this_property": ["Our DFT code, r²SCAN+U single point with band energies, 7 runs (32 atoms, 90 k-points, spin-polarised): from 34 s (bands at 2 k-points) to 3.7 min (bands at 320 k-points) on 16 vCPUs, summing to 13 min.", "BoltzTraP2, band interpolation and Boltzmann transport (32 atoms, 8 bands, 726 irreducible k-points): 24 s on 4 vCPUs (Intel Xeon).", "Together these used 3.5 vCPU-hours."]}}